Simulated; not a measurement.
{"formula": "K3PdHS2O6Cl2", "space_group": "Cmc2_1", "property": "effective masses", "method": {"name": "r²SCAN without spin–orbit coupling or phonons, as the bare bands' conductivity masses, averaged over each edge's carriers at 300 K", "program": "The DFT code and BoltzTraP2 26.3.1"}, "notes": ["A carrier's mass is the harmonic mean over directions.", "The distance to the next band is the least at one k-point, among the states within 0.1 eV of the edge.", "A density-of-states mass gives the effective density of states at 300 K, and can lie under the conductivity mass where a band isn't parabolic.", "Values are capped at 50 mₑ. A heavier mass is only rough, and the interpolation's noise can make it far too light.", "Coordinates of k are in the reciprocal axes of the conventional cell.", "The remaining notes are on the crystal's structure and ground state.", "In our tests on compounds of Rh, Ir, Pd, Pt or Au with oxygen or a halogen, the gap in r²SCAN was typically 30 to 50% narrower than HSE06's, which may itself be too wide."], "caution": "Some of these results are doubtful; see the notes after them.", "values": {"electron_mass_mₑ": 1.7, "electron_masses_by_direction_mₑ": {"along a": 0.95, "along c": 2.5, "along b": 3.1}, "electron_density_of_states_mass_mₑ": 1.7, "effective_density_of_conduction_states_at_300_K_per_cm3": 5.4e+19, "conduction_bottom_at": "zone-boundary point k = (1, 0, 0)", "distance_to_the_next_conduction_band_eV": 0.21, "hole_mass_mₑ": 17, "hole_masses_by_direction_mₑ": {"along c": 6.0, "along b": "over 50", "along a": "over 50"}, "hole_density_of_states_mass_mₑ": 12, "effective_density_of_valence_states_at_300_K_per_cm3": 1.1e+21, "valence_top_at": "Γ", "distance_to_the_next_valence_band_eV": 0.05}, "structure": {"cell": {"a": 15.113, "b": 10.405, "c": 7.034}, "sites": [["K", "4a", 0, 0.1226, 0], ["K", "8b", 0.2232, 0.3571, 0.1813], ["Pd", "4a", 0, 0.2495, 0.5257], ["H", "4a", 0, 0.4924, 0.7517], ["S", "8b", 0.1091, 0.3544, 0.6822], ["Cl", "8b", 0.1119, 0.1191, 0.3752], ["O", "8b", 0.0787, 0.4882, 0.7459], ["O", "8b", 0.1286, 0.2763, 0.8534], ["O", "8b", 0.1897, 0.3745, 0.5691]], "relaxed_in": "r²SCAN", "starting_structure": "a calculated one from the Materials Project"}, "ground_state": {"method": "r²SCAN", "program": "dft", "energy_above_hull_meV_per_atom": 62, "magnetic_order": "none"}, "notes_on_the_results": {"notes": ["The valence band comes within 0.02 eV of its top at the zone-boundary point k = (1, 0, 0) too.", "Holes, whose edge lies at Γ: 5.99 mₑ along c, 220 along b and 560 along a, with a harmonic mean of 17.3. Their band comes within 0.02 eV of that edge at the zone-boundary point k = (1, 0, 0), where the gap counts as direct. Their density-of-states mass, with all bands and valleys, is 12.1 mₑ. At the edge's own wavevector, the next band lies 0.31 eV lower. Among the states within 0.1 eV of the edge, that vertical distance falls to about 0.05 eV."], "on_the_method": {"known_error": "We have no test on bands as narrow as its holes', whose masses depend strongly on the functional, and whose real carriers often hop as small polarons."}}, "run_times": {"this_property": ["r²SCAN single point with band energies, 5 runs (30 atoms, 24 k-points): from 21 s (bands at 24 k-points) to 1.9 min (bands at 320 k-points) on 16 vCPUs (AMD EPYC), summing to 6.4 min.", "BoltzTraP2, band interpolation and Boltzmann transport (30 atoms, 4 bands, 351 irreducible k-points): 2 s on 4 vCPUs (Intel Xeon).", "Together these used 1.7 vCPU-hours."]}}